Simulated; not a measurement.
{"formula": "MgPSeS2", "space_group": "C2/m", "property": "Seebeck coefficient against doping and temperature", "of": {"carriers": "electrons"}, "method": {"name": "Boltzmann equation at a constant relaxation time, on r²SCAN's bands with spin–orbit coupling and without rVV10", "program": "The DFT code and BoltzTraP2 26.3.1", "known_error": "In our only tests with gaps over 1 eV in r²SCAN, on three oxides and TiCoSb, whose gaps reach 2.2 eV, it fell short of all 14 measured coefficients, typically by a third."}, "notes": ["BoltzTraP2 interpolated the bands from 289 k-points that symmetry leaves distinct, and misses further points near the edges by about 1 meV.", "Each mass is that of one parabolic band with as many electrons and the same conductivity or Seebeck coefficient.", "While one sign of carrier conducts, the coefficient depends on how the relaxation time changes with energy, and not on its length. The second set of values has scattering in proportion to the density of states, which in doped crystals missed measurements by more, nearly always falling short, and sometimes had the wrong sign.", "The highest power factor is sought among the dopings of 10¹⁷ to 10²¹ per cm³ that give the coefficient the carriers' own sign, and leave the Fermi level within 0.5 eV of the gap.", "Doping only moves the Fermi level in the static crystal's bands, which is crude at 10²¹ per cm³. Phonon drag and polarons are left out, and whether the crystal can be so doped or so heated isn't calculated.", "The remaining notes are on the crystal's structure and ground state.", "The gap in r²SCAN+rVV10 is typically 20 to 30% too narrow, by our tests."], "caution": "Some of these results are doubtful; see the notes after them.", "structure": {"cell": {"a": 6.222, "b": 10.607, "c": 6.987, "beta": 106.26}, "sites": [["Mg", "4g", 0, 0.1696, 0], ["P", "4i", 0.4397, 0, 0.836], ["Se", "4i", 0.2545, 0, 0.2606], ["S", "8j", 0.2409, 0.3385, 0.239]], "relaxed_in": "r²SCAN+rVV10", "starting_structure": "a calculated one from the Open Quantum Materials Database"}, "values": {"net_doping_per_cm3": [1e+18, 1e+19, 1e+20, 1e+21], "seebeck_coefficient_microvolt_per_K": {"300 K": [-543, -346, -166, -48], "600 K": [-640, -443, -250, -95], "900 K": [-697, -499, -303, -130]}, "seebeck_coefficient_with_scattering_by_density_of_states_microvolt_per_K": {"300 K": [-480, -285, -114, -16], "600 K": [-578, -380, -192, -45], "900 K": [-632, -434, -241, -72]}, "seebeck_coefficient_by_axis_microvolt_per_K": {"best conducting": {"300 K": [-543, -347, -166, -50], "600 K": [-642, -444, -252, -98], "900 K": [-700, -502, -307, -134]}, "second": {"300 K": [-546, -350, -169, -46], "600 K": [-643, -445, -252, -91], "900 K": [-696, -498, -302, -125]}, "third": {"300 K": [-514, -317, -131, -41], "600 K": [-595, -397, -204, -83], "900 K": [-656, -458, -265, -116]}}, "conductivity_over_relaxation_time_1e18_per_ohm_m_s": {"300 K": [0.044, 0.44, 4.2, 34], "600 K": [0.04, 0.4, 3.9, 33], "900 K": [0.036, 0.36, 3.5, 31]}, "conductivity_over_relaxation_time_by_axis_1e18_per_ohm_m_s": {"best conducting": {"300 K": [0.067, 0.67, 6.5, 54], "600 K": [0.061, 0.61, 6.0, 52], "900 K": [0.056, 0.56, 5.5, 49]}, "second": {"300 K": [0.057, 0.57, 5.6, 48], "600 K": [0.053, 0.53, 5.2, 45], "900 K": [0.048, 0.48, 4.7, 41]}, "third": {"300 K": [0.0066, 0.065, 0.56, 1.9], "600 K": [0.0044, 0.043, 0.39, 2.1], "900 K": [0.0032, 0.032, 0.3, 2.0]}}, "fermi_level_above_the_conduction_band_bottom_eV": {"300 K": [-0.1, -0.04, 0.04, 0.21], "600 K": [-0.25, -0.13, 0.0, 0.2], "900 K": [-0.44, -0.26, -0.07, 0.17]}, "conductivity_mass_in_electron_masses": {"300 K": [0.65, 0.65, 0.67, 0.82], "600 K": [0.71, 0.71, 0.73, 0.85], "900 K": [0.79, 0.79, 0.8, 0.92]}, "seebeck_mass_in_electron_masses": {"300 K": [1.5, 1.5, 1.5, 1.6], "600 K": [1.6, 1.6, 1.6, 1.7], "900 K": [1.6, 1.6, 1.6, 1.7]}, "highest_power_factor_over_relaxation_time_1e10_W_per_m_K2_s": {"300 K": 12, "600 K": 32, "900 K": 53}, "doping_at_that_power_factor_per_cm3": {"300 K": 2e+20, "600 K": 4e+20, "900 K": 7e+20}, "seebeck_coefficient_at_that_power_factor_microvolt_per_K": {"300 K": -129, "600 K": -143, "900 K": -152}, "gap_of_these_bands_eV": 2.81}, "ground_state": {"method": "r²SCAN+rVV10", "program": "dft", "energy_above_hull_meV_per_atom": 5, "magnetic_order": "none"}, "notes_on_the_results": {"notes": ["The bands have a gap of 2.81 eV, against a gap of 2.83 eV without spin–orbit coupling.", "Within 0.3 eV of their bottom, the conduction bands have minima at a point near k = (0.65, 0.01, −0.45) (2 valleys) and at a point near k = (0.31, 1, −0.2) (2 valleys, 0.21 eV higher). Here k is in the reciprocal axes of the conventional cell. Valleys with a barrier of under 15 meV between them count as one.", "The values without an axis are for grains of all orientations side by side. In so low a symmetry the axes are the conductivity's principal ones, which are found anew at each doping and temperature. It can conduct under 5% as well along the third as it does at best, so the coefficient there is of little use."]}, "run_times": {"this_property": ["r²SCAN single point, 2 runs (10 atoms): 9 s (45 k-points) and 19 s (180 k-points) on 4 vCPUs (AMD EPYC).", "r²SCAN single point with band energies (10 atoms, 45 k-points, bands at 99 k-points): 7 s on 16 vCPUs (AMD EPYC).", "r²SCAN single point with band energies, 2 runs (10 atoms, 45 k-points): 10 s (bands at 11 k-points) and 13 s (bands at 33 k-points) on 4 vCPUs (AMD EPYC).", "r²SCAN+SOC single point with band energies, 3 runs (10 atoms, 45 k-points): from 12 s (bands at 55 k-points) to 27 s (bands at 147 k-points) on 16 vCPUs (AMD EPYC), summing to 63 s.", "BoltzTraP2, band interpolation and Boltzmann transport (10 atoms, 9 bands, 289 irreducible k-points): 7 s on 4 vCPUs (AMD EPYC).", "BoltzTraP2, band interpolation and search for valleys (10 atoms, 9 bands, 289 irreducible k-points): 4 s on 4 vCPUs (AMD EPYC).", "Together these used 23 vCPU-minutes."]}}